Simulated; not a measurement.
{"film": "amorphous Ga–Zn oxide (Ga:Zn = 1:5)", "defect": "an oxygen vacancy", "method": "Plane-wave PAW DFT in VASP 6.6.1, with the potentials In_d, Ga_d_GW, Zn, O and H, at 450 eV, in a periodic amorphous cell of about 72 metal atoms, made self-consistent at the one k-point (¼, ¼, ¼). Each run begins with a rough one in PBEsol, which in a charged cell gives a BRMIX warning, as it starts from neutral atoms. Every run is a single point at a structure that r²SCAN relaxed in our DFT code, in a cell that a learned potential had quenched. A defect's structure is a minimum from a search about one site. It needn't be the lowest there, nor its charge the stable one. The cell has one defect for about 100 O, and a uniform background cancels any charge. Its O are matched to the perfect film's by the least movement, which also names any vacant site, and a distance from the defect is from the nearest of that site and its H. r²SCAN and LAK are meta-GGAs, and HSE06 is a screened hybrid. A hyperfine coupling, as ESR or ENDOR sees it, is between the cell's one unpaired electron and a nucleus, with the atoms at rest, scalar relativity and no spin–orbit coupling. It has an isotropic (Fermi contact) part and a dipolar one, and its principal values include both. The core's polarisation is included for O, and left out for the metals. The nuclear g-factors are 5.586 for ¹H, −0.758 for ¹⁷O, 1.231 for ¹¹⁵In, 1.344 for ⁶⁹Ga and 0.350 for ⁶⁷Zn, from PySCF's table. An atom's spin is that within its own sphere, so the atoms' spins add up to less than one, and H's small sphere holds only about 37% of a neutral H atom's. The spread is the share of the atoms over which the spin lies, by the participation ratio of their spins' sizes. The pattern's standard deviation is that in field of all the ESR lines together, resolved splittings included, from the couplings of all the cell's In, Ga and H, taken as those isotopes, over all directions, at a g of 2 and in a much greater field. It isn't one line's width, and where one nucleus gives most of it, ESR may see separate lines. In, Ga and Zn count as bonded to O within 2.65, 2.35 and 2.5 Å, and to H within 2.45, 2.2 and 2.25, and H to O within 1.3. Sites with no such form, which can be most of them, give no value. Two sites that lead to one form count once, and a quantity is over those that have it in all its methods.", "film's_making": "The film is modelled by 7 cubic, periodic and stoichiometric cells of 150 atoms, with no surface and no hydrogen of their own. A learned potential cooled each from a melt, at 30 K/ps from 1,900 to 700 K, at no pressure. Most compositions were cooled more slowly, but those like this one then tend to crystallise. 1 more of this film's cells was dropped for beginning to crystallise. r²SCAN relaxed the cells to zero pressure, though a cube keeps a shear stress of about 1 GPa, and aged them: it put a vacancy (neutral, and +2) or a proton at each O, or a hydride beside each metal atom, relaxed, undid that and relaxed again, and kept any form that was over 0.04 eV lower with no O–O or metal–metal bond. A wider search can still find lower ones. A sputtered or ALD film isn't made so, and its structure may differ.", "known_errors": "Such a form is almost never the stable one, and many sites have none. Of about 2,100, 99% lay over the mean of the two neighbouring charges in HSE06, and a neutral H atom by 1.7 to 3.2 eV. In eight small radicals in r²SCAN, each element's largest principal values were on average within 3% of those of PySCF with all electrons. In another, whose spin lies in a p orbital of O, r²SCAN's isotropic part there was 50% too large, and HSE06's 4%. At a Zn with spin in its d shell, the core's term that is left out can exceed the isotropic coupling. In six defects' cells in r²SCAN, four k-points moved the largest isotropic coupling by at most 3%, though in three the gap closed, so a larger cell, which wasn't tried, might not hold the electron so. LAK's and HSE06's values are at r²SCAN's structure, and would differ at their own. No second code has repeated a film.", "lab_check": "Against the largest principal values at ten nuclei, of interstitial Zn in ZnSe, H in CaF₂, muonium in MgO and the radicals ZnH, GaO and InO, HSE06's median miss was 5%, with eight within 30%, which passes our bars of 15% and three quarters. r²SCAN's was 5%, and LAK's 6%. But the only Ga and In among them, in GaO and InO, were 46 and 68% too small in HSE06, 30 and 44% in r²SCAN, and 10 and 12% in LAK. We found no measured coupling of a vacancy, or in a film.", "summary_of": "Hyperfine couplings", "density_g/cm³": 5.27, "cells": 7, "the standard deviation of the whole ESR pattern at charge +1, in mT": {"values": 31, "how_many_of_those_are_of_a_form_that": {"is shallow in r²SCAN, and may ionise in a larger cell": 5, "lies over another that a wider search found at its site": 4, "relaxes to another structure in HSE06": 4, "is a separate and much higher structure": 1}, "mean": {"r²SCAN": 31.0, "LAK": 31.8, "HSE06": 32.4}, "standard_deviation": {"r²SCAN": 30.3, "LAK": 31.5, "HSE06": 31.8}, "least": {"r²SCAN": 0.2, "LAK": 0.2, "HSE06": 0.2}, "most": {"r²SCAN": 80.8, "LAK": 83.9, "HSE06": 84.4}}, "⁶⁷Zn's isotropic coupling at the metal with the most spin at charge +1, in MHz": {"values": 14, "how_many_of_those_are_of_a_form_that": {"is shallow in r²SCAN, and may ionise in a larger cell": 5, "lies over another that a wider search found at its site": 1}, "mean": {"r²SCAN": 284, "LAK": 287, "HSE06": 303}, "standard_deviation": {"r²SCAN": 113, "LAK": 116, "HSE06": 113}, "least": {"r²SCAN": 137, "LAK": 130, "HSE06": 150}, "most": {"r²SCAN": 541, "LAK": 556, "HSE06": 547}}, "⁶⁹Ga's isotropic coupling at the metal with the most spin at charge +1, in MHz": {"values": 17, "how_many_of_those_are_of_a_form_that": {"lies over another that a wider search found at its site": 3, "relaxes to another structure in HSE06": 4, "is a separate and much higher structure": 1}, "mean": {"r²SCAN": 1341, "LAK": 1385, "HSE06": 1408}, "standard_deviation": {"r²SCAN": 522, "LAK": 546, "HSE06": 538}, "least": {"r²SCAN": 454, "LAK": 445, "HSE06": 503}, "most": {"r²SCAN": 2019, "LAK": 2098, "HSE06": 2111}}}